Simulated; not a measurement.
{"formula": "K2CeBr4F2", "space_group": "C2/m", "property": "electric field gradients and quadrupole couplings", "method": {"name": "r²SCAN+rVV10", "program": "dft", "known_error": "In our tests on 74 crystals, 83 quadrupole couplings of various elements lay typically 10% from the measured ones, and within 25% four times in five, though small ones can be far off."}, "notes": ["The gradients are for atoms at rest. Vzz is the tensor's principal value of largest size. A coupling is the size of eQVzz/h, for the isotope's tabulated quadrupole moment Q (Stone, IAEA, INDC(NDS)-0833, 2021).", "Spin–orbit coupling is left out, which can move the gradients at and beside Ce. In our tests it moved some heavy elements' by next to nothing, and Bi's in Bi₂Se₃ by over half.", "The remaining notes are on the crystal's structure and ground state.", "The gap of a halide in r²SCAN+rVV10 is typically 25 to 35% too narrow, by our tests."], "caution": "Some of these results are doubtful; see the notes after them.", "structure": {"cell": {"a": 11.665, "b": 7.83, "c": 5.645, "beta": 101.23}, "sites": [["K", "4i", 0.3268, 0, 0.6743], ["Ce", "2a", 0, 0, 0], ["Br", "8j", 0.1091, 0.2634, 0.7864], ["F", "4i", 0.142, 0, 0.2906]], "relaxed_in": "r²SCAN+rVV10", "starting_structure": "a calculated one from the Alexandria database"}, "values": {"sites": {"K": {"Vzz_1e21_V_per_m2": -0.83, "asymmetry": 0.97, "isotope": "39K", "quadrupole_coupling_size_MHz": 1.21, "highest_NQR_line_MHz": 0.695}, "Ce": {"Vzz_1e21_V_per_m2": -24.1, "asymmetry": 0.19}, "Br": {"Vzz_1e21_V_per_m2": 8.62, "asymmetry": 0.97, "isotope": "79Br", "quadrupole_coupling_size_MHz": 64.4, "highest_NQR_line_MHz": 36.9}, "F": {"Vzz_1e21_V_per_m2": 2.67, "asymmetry": 0.25}}}, "ground_state": {"method": "r²SCAN+rVV10", "program": "dft", "energy_above_hull_meV_per_atom": 85, "magnetic_order": "none"}, "notes_on_the_results": {"notes": ["By Löwdin's projections, Br's p orbital along the axis of Vzz holds 1.74 electrons, and the two across it 1.87 each on average. These counts move charge from anions to cations, so they compare only between sites with like neighbours, and to about 0.03 electron. In our tests an imbalance of under 0.2 electron followed the gradient poorly.", "Where the asymmetry is near 1, Vzz's sign and axis say little."]}, "run_times": {"this_property": ["r²SCAN+rVV10 single point with electric field gradients (9 atoms, 180 k-points): 23 s on 16 vCPUs (Intel Xeon).", "r²SCAN+rVV10 single point (9 atoms, 180 k-points): 21 s on 16 vCPUs (Intel Xeon).", "Together these used 12 vCPU-minutes."]}}